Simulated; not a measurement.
{"formula": "Rb4NaPu3O12", "space_group": "C2/m", "property": "Bader charges", "method": {"name": "r²SCAN+U (U = 1 eV on Pu), with Bader's analysis of the density", "program": "our DFT code", "known_error": "In our tests on over 100 crystals, our DFT code's and VASP's mean charges of an element differed by 0.01 e in the median, and by about 0.3 e at most, in perchlorates, where our DFT code's match a calculation with all the electrons."}, "notes": ["Sites are numbered by element in the order of the structure's list, and are given only where an element's atoms differ by 0.05 e or more.", "A Bader charge is not an oxidation state: in a salt it's usually smaller, and in an alloy it also counts how the atoms share the space.", "Our own script averages the atoms' charges, and gives any maximum of the density on a bond between two like atoms of a non-metal or metalloid to those atoms.", "The values leave out spin–orbit coupling.", "The remaining notes are on the crystal's structure and ground state.", "r²SCAN+U can choose the wrong magnetic order, or give one to a crystal that really has none.", "With a U, an order of the f orbitals can distort a crystal far more than it really does."], "caution": "The crystal's structure or ground state is in some doubt; see the notes after the results.", "structure": {"cell": {"a": 8.634, "b": 12.223, "c": 7.471, "beta": 125.08}, "sites": [["Rb", "2a", 0, 0, 0], ["Rb", "2b", 0, 0.5, 0], ["Rb", "4f", 0.25, 0.25, 0.5], ["Na", "2c", 0, 0, 0.5], ["Pu", "2d", 0, 0.5, 0.5], ["Pu", "4e", 0.25, 0.25, 0], ["O", "4g", 0, 0.2492, 0], ["O", "4i", 0.284, 0, 0.5001], ["O", "8j", 0.1202, 0.3795, 0.7407], ["O", "8j", 0.141, 0.1433, 0.7866]], "relaxed_in": "r²SCAN+U (U = 1 eV on Pu)", "starting_structure": "a calculated one from the Alexandria database"}, "values": {"mean_charges_e": {"Rb": 0.86, "Na": 0.9, "Pu": 2.71, "O": -1.04}, "charges_of_unlike_sites_e": {"Pu1": 2.76, "Pu2": 2.69, "O1": -1.14, "O2": -0.96, "O3": -1.1, "O4": -0.97}, "mean_basin_volumes_Å3": {"Rb": 23.0, "Na": 9.0, "Pu": 13.6, "O": 15.1}}, "ground_state": {"method": "r²SCAN+U", "program": "our DFT code", "energy_above_hull_meV_per_atom": 0, "magnetic_order": "ferrimagnetic"}, "notes_on_the_results": {"notes": ["The remaining notes are on the crystal's structure and ground state.", "The crystal's structure is within 0.1 Å of space group I4/mmm.", "The crystal's relaxation began in space group Im-3m with 20 atoms in the primitive cell, and didn't keep that symmetry.", "The ground state's moments on plutonium are the spins alone, without the orbital moments that spin–orbit coupling brings. The real moments on plutonium, and their order, may be quite different, or they may vanish."]}, "run_times": {"this_property": ["Our DFT code, r²SCAN+U single point with Bader charges (20 atoms, 120 k-points, spin-polarised): 64 s on 16 vCPUs (Intel Xeon)."]}}